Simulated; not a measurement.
{"formula": "K2HgGeCl6", "space_group": "R3", "property": "effective masses", "method": {"name": "r²SCAN+rVV10 without spin–orbit coupling or phonons, as the bare bands' conductivity masses, averaged over each edge's carriers at 300 K", "program": "The DFT code and BoltzTraP2 26.3.1", "known_error": "In our tests against HSE06 with spin–orbit coupling, r²SCAN's mean masses were 8% off for the electrons of 12 semiconductors and 13% off for the holes of nine, which were mostly too light."}, "notes": ["A carrier's mass is the harmonic mean over directions.", "The distance to the next band is the least at one k-point, among the states within 0.1 eV of the edge.", "Spin–orbit coupling on its heavy atoms can change the masses markedly.", "Coordinates of k are in the reciprocal axes of the conventional cell.", "The remaining notes are on the crystal's structure and ground state.", "The gap of a halide in r²SCAN+rVV10 is typically 25 to 35% too narrow, by our tests."], "values": {"electron_mass_mₑ": 0.36, "electron_masses_by_direction_mₑ": {"in the ab plane": 0.33, "along c": 0.43}, "electron_density_of_states_mass_mₑ": 0.78, "effective_density_of_conduction_states_at_300_K_per_cm3": 1.7e+19, "conduction_bottom_at": "zone-boundary point k = (0.5, 0, 0.5)", "distance_to_the_next_conduction_band_eV": 3.06, "hole_mass_mₑ": 0.67, "hole_masses_by_direction_mₑ": {"in the ab plane": 0.68, "along c": 0.66}, "hole_density_of_states_mass_mₑ": 2.5, "effective_density_of_valence_states_at_300_K_per_cm3": 1e+20, "valence_top_at": "zone-boundary point k = (0, 0.5, 1)", "distance_to_the_next_valence_band_eV": 1.55}, "structure": {"cell": {"a": 7.357, "c": 17.436}, "sites": [["K", "3a", 0, 0, 0], ["K", "3a", 0, 0, 0.5003], ["Hg", "3a", 0, 0, 0.2404], ["Ge", "3a", 0, 0, 0.7401], ["Cl", "9b", 0.0008, 0.5775, 0.4866], ["Cl", "9b", 0.092, 0.3403, 0.3206]], "relaxed_in": "r²SCAN+rVV10", "starting_structure": "a calculated one from the Alexandria database"}, "ground_state": {"method": "r²SCAN+rVV10", "program": "dft", "energy_above_hull_meV_per_atom": 66, "magnetic_order": "none"}, "run_times": {"this_property": ["r²SCAN+rVV10 single point with band energies (10 atoms, 50 k-points, bands at 40 k-points): 26 s on 4 vCPUs (Intel Xeon).", "r²SCAN+rVV10 single point with band energies, 5 runs (10 atoms, 50 k-points): from 18 s (bands at 265 k-points) to 36 s (bands at 320 k-points) on 16 vCPUs (Intel Xeon), summing to 2.3 min.", "BoltzTraP2, band interpolation and Boltzmann transport (10 atoms, 2 bands, 779 irreducible k-points): 20 s on 4 vCPUs (AMD EPYC).", "Together these used 40 vCPU-minutes."]}}